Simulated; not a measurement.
{"formula": "NiIr2Sn4", "space_group": "R-3m", "property": "orbital make-up of the electronic states", "method": {"name": "r²SCAN, with Löwdin's projections of the states", "program": "our DFT code", "known_error": "In our tests on 61 crystals, our DFT code and VASP agreed within 0.05 eV on a centre and 1 point on a share nine times in ten, but another choice of orbitals often changes a share by 10 to 60% of itself, and typically moves a centre by 0.1 eV, or by 0.3 for an early metal's d and 0.7 for a metal's p."}, "notes": ["Our DFT code projects the states on free atoms' orbitals, made orthogonal by Löwdin's method, and our own script averages over energy, so counts and shares are approximate.", "A shell's centre is the mean energy of the middle 80% of its filled states, over all its element's atoms, and its marks are the means around their 10% and 90% points. Its count includes its share of the bonds, so a formally empty shell has one too.", "Energies are from the Fermi level, and states are counted down to −12 eV, or −17 for Sn 5s and Sn 5p. A shell may have gaps between its marks, so its centre is a mean and needn't be a level. Weight in a distant band can pull a mark far out, and the centre too.", "Densities of states are of both spins, and are converged to about 5%, except beside narrow peaks and in dips. Those at the Fermi level are averaged over about 0.1 eV, so beside a steep edge they take in its tail.", "The rest of the states lies in shells that aren't named, such as most elements' outer s, or in no orbital, as between the atoms. Most metals' empty p shells aren't projected on, so their neighbours' counts and shares take in part of that weight.", "These states are calculated without spin–orbit coupling, which would split Ir 5d and Sn 5p."], "structure": {"cell": {"a": 4.171, "c": 27.465}, "sites": [["Ni", "3a", 0, 0, 0], ["Ir", "6c", 0, 0, 0.0946], ["Sn", "6c", 0, 0, 0.1997], ["Sn", "6c", 0, 0, 0.3771]], "relaxed_in": "r²SCAN", "starting_structure": "a calculated one from the Alexandria database"}, "values": {"filled_shells": {"Ni 3d": {"electrons_per_atom": 8.9, "centre_eV": -1.82, "lower_mark_eV": -3.3, "upper_mark_eV": -0.9}, "Ir 5d": {"electrons_per_atom": 8.2, "centre_eV": -2.76, "lower_mark_eV": -5.0, "upper_mark_eV": -1.1}, "Sn 5s": {"electrons_per_atom": 1.4, "centre_eV": -7.67, "lower_mark_eV": -10.2, "upper_mark_eV": -2.9}, "Sn 5p": {"electrons_per_atom": 2.5, "centre_eV": -3.69, "lower_mark_eV": -7.9, "upper_mark_eV": -0.8}}, "states_at_the_fermi_level_per_eV_per_atom": 0.41, "mean_states_per_eV_per_atom_in_ranges_from_the_fermi_level": {"−1.5 to 0 eV": 0.84, "−0.3 to 0 eV": 0.42, "0 to 0.3 eV": 0.4, "0 to 1.5 eV": 0.36}, "shares_at_the_fermi_level_percent": {"Sn 5p": 36, "Ir 5d": 31, "Ni 3d": 18, "Sn 5s": 8, "the rest": 6}, "states_at_the_fermi_level_per_eV_per_atom_of_its_element": {"Ni 3d": 0.51, "Ir 5d": 0.45, "Sn 5s": 0.061, "Sn 5p": 0.26}}, "ground_state": {"method": "r²SCAN", "program": "our DFT code", "energy_above_hull_meV_per_atom": 49, "magnetic_order": "none"}, "notes_on_the_results": {"notes": ["Within 1.5 eV of the Fermi level the density of states, per eV and atom and averaged over about 0.1 eV, is highest (1.29) at −1.20 eV. Within 1.5 eV of the Fermi level it is lowest (0.32) at +0.95 eV."]}, "run_times": {"this_property": ["Our DFT code, r²SCAN single point with density of states (7 atoms, 10×10×10 k-mesh, 18×18×18 k-mesh for the density of states): 29 s on 16 vCPUs (AMD EPYC)."]}}